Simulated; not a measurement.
{"formula": "La5YS6", "space_group": "C2/m", "property": "optical response and colour of a metal", "method": {"name": "r²SCAN", "program": "dft", "known_error": "In our tests on 21 metals, its reflectance near 633 nm missed the measured one by 4 percentage points in the median, but by 19 to 28 in copper, TiN and AuAl₂, and in an earlier test by 38 in VN."}, "notes": ["The spectrum is that of independent particles, without local fields or spin–orbit coupling. The free electrons' damping isn't calculated, but taken as 0.1 eV. The transitions between bands are smeared by 0.1 eV, and their lifetimes, which would smooth peaks and dips, are left out.", "A reflectance is a flat surface's at normal incidence, and the colour is that of its mirror reflection in daylight. They and ε are means over polarisations. The film is free-standing and has that mean ε, and the sunlight is AM1.5G. The sphere is far smaller than the wavelength, and a value for a range is a mean over photon energy.", "r²SCAN misplaces the f levels of La, so the transitions from or to them are unreliable.", "The lowest plasmon is taken as the first energy at which ε₁ rises through zero with an ε₂ under 2, or under 5 if that zero is sharp. The strongest peak of energy loss can lie far higher. Over 8 eV ε₁ often grazes zero, so the plasmon can be many eV wide, and another zero could have counted. Its energy hasn't been tested against measurement."], "values": {"unscreened_plasma_energy_of_free_electrons_eV": 5.27, "least_unscreened_plasma_energy_over_polarisations_eV": 5.22, "polarisation_of_plasmon_and_onset": "none, as they are those of the mean ε", "lowest_plasmon_eV": 11.98, "interband_onset_eV": null, "reflectance_percent": {"450 nm": 25, "550 nm": 28, "633 nm": 64, "650 nm": 68}, "permittivity_at_633_nm": {"ε1": -3.4, "ε2": 2.1}, "interband_ε2": {"0.5 eV": 14, "0.75 eV": 6.1, "1 eV": 3.3, "1.25 eV": 2.2, "1.5 eV": 1.9, "2 eV": 1.7, "3 eV": 1.9, "5 eV": 3.9}, "plasmonic_quality_−ε1/ε2_at_633_nm": 1.6, "colour_CIELAB": {"L*": 67, "a*": 23, "b*": 17, "C*": 29}, "sunlight_absorbed_by_an_opaque_piece_percent": 35, "daylight_through_a_10_nm_film_percent": 75, "width_of_hyperbolic_range_eV": 0.0, "absorption_of_a_small_sphere_in_water_um2_per_um3": {"400 to 700 nm": 50, "700 to 1350 nm": 8.9}, "mean_interband_ε2_from_800_to_2500_nm": 4.5}, "structure": {"cell": {"a": 7.141, "b": 12.365, "c": 7.14, "beta": 109.51}, "sites": [["La", "2a", 0, 0, 0], ["La", "4g", 0, 0.3298, 0], ["La", "4h", 0, 0.1662, 0.5], ["Y", "2d", 0, 0.5, 0.5], ["S", "4i", 0.2607, 0, 0.745], ["S", "8j", 0.2408, 0.3392, 0.7409]], "relaxed_in": "r²SCAN", "starting_structure": "a calculated one from the Alexandria database"}, "ground_state": {"method": "r²SCAN", "program": "dft", "energy_above_hull_meV_per_atom": 8, "magnetic_order": "none"}, "notes_on_the_results": {"notes": ["The free electrons' plasma energy is 5.27 eV (5.3 at 52° from a, 5.3 along b and 5.2 at 32° from c). The mean ε₁ first rises through zero at 2.85 eV, but with an ε₂ of 2.4 that is too damped to count as a plasmon. With such a loss a zero counts only if its width is under a fifth of its energy, and this one's width is 1.96 eV. The lowest zero that is sharp, or has little loss, is the plasmon at 11.98 eV.", "Up to 8 eV, the mean ε₂ of the transitions between bands has local peaks of 3.3 at 2.5 eV and 8.2 at 6.2 eV. It is already over 1 at 0.3 eV, the lowest energy that is looked at, so no onset is given. But it falls under 1 higher up. Counting only energies below 5 eV, it stays there longest from 3.49 eV, and that stretch ends at 3.80 eV. A clear window, in which it stays under 1 just above the plasmon, is looked for only where the plasmon lies under 5 eV.", "At 633 nm, depending on the polarisation, the reflectance runs from 63 to 65%, a contrast of 2 points.", "Between 0.5 and 5 eV, a small sphere of it in water absorbs with its most prominent peak at 1.96 eV, where its cross-section for each volume is 99 μm² per μm³ and ε is −3.5 + 2.0i. The sphere's plasmon needs ε₁ near −3.5 and a small ε₂.", "From 2.33 eV to 2.45 eV, ε₁ is negative for one polarisation and positive for another. But to count as hyperbolic it has to be larger in size than ε₂ in both, and no such range is 0.05 eV wide. Within that stretch it comes nearest at 2.40 eV, where ε is −0.14 + 3.3i nearly perpendicular to the bc plane and 0.12 + 3.4i at 5° from c."]}, "run_times": {"this_property": ["r²SCAN single point with independent-particle optics (12 atoms, 6×6×6 k-mesh, 202 bands, k·p interpolation between the k-points): 72 s on 16 vCPUs (AMD EPYC)."]}}